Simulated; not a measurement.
{"formula": "Tm(SeO3)F", "space_group": "P2_1/c", "property": "effective masses", "method": {"name": "r²SCAN without spin–orbit coupling or phonons, as the bare bands' conductivity masses, averaged over each edge's carriers at 300 K", "program": "Our DFT code and BoltzTraP2 26.3.1"}, "notes": ["A carrier's mass is the harmonic mean over directions.", "The distance to the next band is the least at one k-point, among the states within 0.1 eV of the edge.", "Real 4f levels, which are left out, can lie within the gap, and then take the place of a band edge.", "Coordinates of k are in the reciprocal axes of the conventional cell.", "The remaining notes are on the crystal's structure and ground state.", "Tm is calculated as trivalent, with its 4f electrons held in the core, so their moment and levels are left out. Its PAW file is pslibrary's, regenerated with an added f projector that was set by agreement with VASP.", "Tm's empty 4f level may really lie below the conduction band, and narrow the gap.", "The gap in r²SCAN is usually too narrow, unless a real 4f level lies inside it."], "caution": "Some of these results are doubtful; see the notes after them.", "structure": {"cell": {"a": 6.498, "b": 6.839, "c": 7.062, "beta": 98.35}, "sites": [["Tm", "4e", 0.1368, 0.1415, 0.3249], ["Se", "4e", 0.3534, 0.6193, 0.2902], ["O", "4e", 0.1744, 0.0306, 0.6481], ["O", "4e", 0.1775, 0.6919, 0.7793], ["O", "4e", 0.4814, 0.185, 0.3612], ["F", "4e", 0.162, 0.1194, 0.0258]], "relaxed_in": "r²SCAN", "starting_structure": "a calculated one from the Materials Project"}, "values": {"electron_mass_mₑ": 1.6, "electron_masses_by_direction_mₑ": {"at 9° from the normal to the bc plane": 1.0, "along b": 1.7, "at 9° from c": 3.5}, "electron_density_of_states_mass_mₑ": 2.9, "effective_density_of_conduction_states_at_300_K_per_cm3": 1.2e+20, "conduction_bottom_at": "zone-boundary point k = (0, 0.5, 0.5)", "distance_to_the_next_conduction_band_eV": 0.0, "hole_mass_mₑ": 3.2, "hole_masses_by_direction_mₑ": {"at 12° from the normal to the ab plane": 1.4, "along b": 6.9, "at 12° from a": 10}, "hole_density_of_states_mass_mₑ": 7.5, "effective_density_of_valence_states_at_300_K_per_cm3": 5.1e+20, "valence_top_at": "near k = (0.28, 0, −0.18)", "distance_to_the_next_valence_band_eV": 0.0}, "ground_state": {"method": "r²SCAN", "program": "our DFT code", "energy_above_hull_meV_per_atom": 0, "magnetic_order_without_4f_moments": "none"}, "notes_on_the_results": {"notes": ["Two bands meet at the conduction bottom."], "on_the_method": {"known_error": "We have no test on bands as narrow as its holes', whose masses depend strongly on the functional, and whose real carriers often hop as small polarons."}}, "run_times": {"this_property": ["Our DFT code, r²SCAN single point with band energies, 5 runs (24 atoms, 36 k-points): from 12 s (bands at 55 k-points) to 32 s (bands at 320 k-points) on 16 vCPUs (AMD EPYC), summing to 1.9 min.", "Our DFT code, r²SCAN single point with band energies (24 atoms, 36 k-points, bands at 1 k-point): 13 s on 4 vCPUs (AMD EPYC).", "BoltzTraP2, band interpolation and Boltzmann transport (24 atoms, 8 bands, 556 irreducible k-points): 9 s on 4 vCPUs (AMD EPYC).", "Together these used 32 vCPU-minutes."]}}